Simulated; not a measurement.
{"formula": "TlScF4", "space_group": "C2/c", "property": "band gap", "method": {"name": "HSE06, without phonons or spin–orbit coupling, but for the values that name the coupling", "program": "dft", "known_error": "In our tests on ten halides of Tl or Pb, HSE06 without spin–orbit coupling missed the measured gap by 0.3 eV on average, either way."}, "notes": ["HSE06's band edges were sought on its k-mesh, at points where the ground state's bands lie at or near their edges, and where its own levels pointed to a narrower gap. So a place that symmetry doesn't fix is usually taken from those bands, and is only rough.", "The change that spin–orbit coupling makes to the gap is from HSE06 made self-consistent with it.", "In our tests on five halides of Tl or Pb, HSE06's gap with the coupling was 0.4 to 1.0 eV narrower than the measured one.", "Coordinates of k are in the reciprocal axes of the conventional cell."], "structure": {"cell": {"a": 13.614, "b": 5.314, "c": 5.691, "beta": 107.24}, "sites": [["Tl", "4e", 0, 0.2343, 0.25], ["Sc", "4c", 0.25, 0.25, 0], ["F", "8f", 0.1076, 0.3761, 0.9308], ["F", "8f", 0.2093, 0.0472, 0.6802]], "relaxed_in": "r²SCAN", "starting_structure": "a calculated one from the Alexandria database"}, "values": {"band_gap_eV": 5.5, "gap_type": "indirect", "valence_top_at": "Γ", "conduction_bottom_at": "near k = (0.46, 0.52, −0.43)", "least_direct_gap_eV": 5.64, "least_direct_gap_at": "zone-boundary point k = (1, 0, 0)", "band_gap_with_spin_orbit_eV": 5.28, "least_direct_gap_with_spin_orbit_eV": 5.48}, "ground_state": {"method": "r²SCAN", "program": "dft", "energy_above_hull_meV_per_atom": 0, "band_gap_eV": 4.94, "band_gap_with_spin_orbit_eV": 4.69, "magnetic_order": "none"}, "run_times": {"this_property": ["HSE06 single point with band energies, 2 runs (12 atoms): 7 s (30 k-points, bands at 3 k-points) and 12 s (36 k-points, bands at 2 k-points) on 16 vCPUs.", "HSE06+SOC single point with band energies (12 atoms, 30 k-points, bands at 3 k-points): 71 s on 16 vCPUs (Intel Xeon).", "Together these used 24 vCPU-minutes."]}}